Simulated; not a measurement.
{"formula": "Pd3In", "space_group": "I4/mmm", "property": "surface energy and work function", "of": {"face": "(1 0 1)", "termination": "half a plane of Pd, with Pd at 0.50 Å, Pd at 0.99 Å and In at 1.48 Å beneath it as cut"}, "method": {"name": "r²SCAN on a slab", "program": "dft", "known_error": "In our r²SCAN tests, work functions were 0.2 eV too low on average and up to 0.7 (37 faces of 16 crystals), and five elements' mean surface energies within 21% of measurement; compounds' are untested."}, "notes": ["The surface stress is rough: in our test on one face of a metal, it went from 0.8 to 1.9 N/m with the mesh and the thickness.", "The cut leaves half of one plane on each side, and a face that ends in a whole plane can have very different values.", "The cut breaks 30.9 Pd–Pd (2.79 to 2.89 Å) and 24.7 Pd–In (2.80 to 2.89 Å) bonds per nm², for the two new faces together.", "The slab is bare and stoichiometric. A learned potential (PET-OMat) chose its cut and starting positions, from which r²SCAN relaxed it. A reconstruction may have been missed, and no other thickness was tried."], "values": {"surface_energy_J_per_m2": 1.59, "work_function_eV": 4.59, "tensile_surface_stress_averaged_over_directions_N_per_m": 1.1, "outer_atoms_move_out_from_slab_middle_A": {"Pd": -0.26}}, "structure": {"cell": {"a": 4.08, "c": 15.349}, "sites": [["Pd", "4c", 0, 0.5, 0], ["Pd", "4d", 0, 0.5, 0.25], ["Pd", "4e", 0, 0, 0.1261], ["In", "4e", 0, 0, 0.375]], "relaxed_in": "r²SCAN", "starting_structure": "a calculated one from the Materials Project", "slab": {"atoms": 48, "thickness_A": 11.8, "surface_cell": {"a": 8.16, "b": 8.2, "gamma": 104.4}}}, "ground_state": {"method": "r²SCAN", "program": "dft", "energy_above_hull_meV_per_atom": 0, "magnetic_order": "none"}, "notes_on_the_results": {"notes": ["Another cut of this face gives 1.59 J/m², as the mean of its two sides."]}, "run_times": {"this_property": ["The learned potential PET-OMat, screening and relaxations of candidate slabs, 3 runs (at most 112 atoms): from 33 s (1 face) to 1.9 min (14 faces) on 16 vCPUs, summing to 3.1 min.", "r²SCAN relaxation in a fixed cell, 5 runs (cell with vacuum, 4 steps): from 34 s (16 atoms, 81 k-points) to 8.1 min (40 atoms, 28 k-points) on 16 vCPUs, summing to 18 min.", "r²SCAN single point, 5 runs: from 44 s (8 atoms, 1,740 k-points) to 3.5 min (48 atoms, 49 k-points, cell with vacuum) on 16 vCPUs (AMD EPYC), summing to 8.7 min.", "r²SCAN single point, 4 runs: from 82 s (16 atoms, 196 k-points, cell with vacuum) to 3.0 min (8 atoms, 1,666 k-points) on 4 vCPUs (Intel Xeon), summing to 8.6 min.", "Together these used 8.5 vCPU-hours.", "These runs were for 5 cuts of its faces together."]}}